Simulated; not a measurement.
{"formula": "AgZnPO4", "space_group": "P2_1/c", "property": "doping limits", "method": {"name": "r²SCAN supercells of the charged native defects, at one k-point, corrected for their size, and set against HSE06's band edges", "program": "VASP 6.6.1, with our DFT code for the band edges and the permittivity, and pydefect 0.10.1 for the correction", "known_error": "Where two crystals' limits differed by 0.75 eV or more, the one with the lower value had reached the higher measured carrier density in 26 of 26 p-type pairs, mostly against three oxides, and 36 of 47 n-type ones, and in wide gaps the limits can be too hopeful by 0.7 eV or more."}, "notes": ["The limits are from vacancies of Ag, Zn, P and O; the vacancy of a whole PO₄ ion; interstitial Ag, Zn, P and O; the antisites O on Ag, O on Zn, O on P, Ag on O, Zn on O, Zn on Ag, P on O, P on Ag, P on Zn, Ag on Zn and Zn on P. Of the sites of O, only three were calculated. Net charges are in brackets, with any spin. With its electrons paired, each is taken at its usual charges, or, if it has none, at growing charges of both signs, up to one that is too great for it, and beyond 4 only as far as its ions' full charges lead. Unpaired electrons are tried where one of those states has a level for them. A listed state needn't be the defect's stable one anywhere in the gap, and at a high charge may include carriers that the host traps beside it. No molecular ion was calculated as an interstitial. The supercell has 112 atoms, and its images lie 12.5 Å apart. There, at one mean-value k-point, away from Γ, VASP relaxed 153 defect structures with PBEsol, and then, with r²SCAN, each defect's best at each charge that it held. A relaxation stops, often at its first step in the second functional, once it is predicted to gain under 4 meV more in the first or 8 meV in the second, and that gain is counted. One that runs out of steps may have up to 50 meV left. The size correction (after Kumagai and Oba) uses a static permittivity of 5.9 to 7.4 by axis.", "A limit is the Fermi level at which the first of these native defects costs nothing, and says nothing of whether a dopant dissolves or is shallow.", "The remaining notes are on the crystal's structure and ground state.", "r²SCAN puts Cu's and Ag's filled d levels too high, so such a compound's gap is typically 0.8 to 1.5 eV too narrow, and can close."], "caution": "Some of these results are doubtful; see the notes after them.", "values": {"host_band_gap_eV": 3.59, "p_type_limit_above_valence_band_eV": 1.08, "n_type_limit_below_conduction_band_eV": 1.3, "growth_for_these_limits": "the best for each doping", "are_only_lower_bounds": true}, "structure": {"cell": {"a": 5.119, "b": 10.447, "c": 8.871, "beta": 124.08}, "sites": [["Ag", "4e", 0.1705, 0.1058, 0.4843], ["Zn", "4e", 0.3429, 0.6579, 0.5262], ["P", "4e", 0.3853, 0.1059, 0.2066], ["O", "4e", 0.0709, 0.1221, 0.1905], ["O", "4e", 0.3509, 0.671, 0.1155], ["O", "4e", 0.351, 0.1645, 0.0377], ["O", "4e", 0.4771, 0.5371, 0.7237]], "relaxed_in": "r²SCAN", "starting_structure": "a measured one from the Crystallography Open Database"}, "ground_state": {"method": "r²SCAN", "program": "our DFT code", "energy_above_hull_meV_per_atom": 0, "magnetic_order": "none"}, "notes_on_the_results": {"notes": ["Aligned by the mean electrostatic potential, HSE06's valence-band top lies 0.90 eV below r²SCAN's, and its conduction-band bottom 0.47 eV above r²SCAN's, whose gap is 2.22 eV with the supercell's settings. The chemical potentials are bounded by the crystal's competing phases, calculated in our DFT code with r²SCAN at 0 K, and by O₂ at 1000 K and 1 bar, with free energies from CODATA and the NIST-JANAF tables. Any lower form of its own formula is ignored.", "p-type limit: 1.08 eV, counted from the valence-band top into the gap. With the Fermi level there, interstitial Ag (+) costs nothing. This is in the growth that favours p-type doping most, with chemical potentials, counted from the elements at 0 K, of −0.03 eV for Ag, −2.80 eV for Zn, −5.37 eV for P and −1.10 eV for O, in equilibrium with O₂ gas at 1000 K and 1 bar, solid Ag₃PO₄ (structure by analogy) and solid Zn₂P₂O₇ from the Materials Project.", "In that growth, with the Fermi level at the valence-band top, the formation energies, in the order in which the donors would pin it, are −1.08 eV for interstitial Ag (+), −0.52 eV for Zn on Ag (+), −0.23 eV for interstitial Zn (2+), −0.07 eV for P on Zn (3+), 1.49 eV for the PO₄ vacancy (3+), 2.38 eV for Zn on O (2+), 3.76 eV for interstitial P (3+), 1.52 eV for Ag on O (+), 1.65 eV for interstitial Zn (+, spin 1/2), 3.47 eV for P on Ag (2+), 6.74 eV for P on O (2+, spin 1/2), 3.43 eV for O on Ag (+), 4.40 eV for Zn on O (+, spin 1/2), 6.17 eV for O on Zn (+, spin 3/2), 7.12 eV for P on O (+) and 8.47 eV for O on P (+). Interstitial Ag (+) has 6 O at 2.39 to 2.90 Å and 1 Ag at 2.89 Å.", "n-type limit: 1.30 eV, counted from the conduction-band bottom into the gap. With the Fermi level there, the Ag vacancy (−) costs nothing. This is in the growth that favours n-type doping most, with chemical potentials, counted from the elements at 0 K, of 0.00 eV for Ag, −2.53 eV for Zn, −5.39 eV for P and −1.17 eV for O, in equilibrium with elemental Ag, solid Zn₃(PO₄)₂ from the Materials Project and solid Zn₂P₂O₇ from the Materials Project.", "In that growth, with the Fermi level at the conduction-band bottom, the formation energies, in the order in which the acceptors would pin it, are −1.30 eV for the Ag vacancy (−), −0.61 eV for Ag on Zn (−), −1.05 eV for the Zn vacancy (2−), −0.34 eV for O on Ag (3−), 0.13 eV for O on Ag (2−, spin 1/2), 0.37 eV for interstitial O (2−), 2.85 eV for the P vacancy (5−), 3.02 eV for the P vacancy (4−, spin 1/2), 0.76 eV for the Zn vacancy (−, spin 1/2), 2.75 eV for Zn on P (3−), 1.88 eV for O on Zn (2−), 1.09 eV for interstitial O (−, spin 1/2), 2.99 eV for Zn on P (2−, spin 1/2), 1.67 eV for O on Ag (−), 5.66 eV for O on P (3−), 6.03 eV for O on P (2−, spin 1/2), 3.32 eV for O on Zn (−, spin 1/2), 3.66 eV for Ag on O (−), 7.67 eV for Zn on O (2−), 6.89 eV for P on O (−) and 7.23 eV for O on P (−, spin 1). For Zn on O (4−) there is only a rough estimate from PBEsol, by which it would pin the Fermi level later. Around the Ag vacancy (−), its 4 nearest O (at first 2.29 to 2.52 Å away) move about 0.05 Å outwards.", "HSE06 often falls short in a gap this wide. DD-RSH-CAM, a hybrid whose exact exchange follows the crystal's screening in r²SCAN, puts the band edges 6.0 eV apart, by our DFT code and without spin–orbit coupling. In oxides that is often 0.5 eV or more too wide. With its edges in place of HSE06's, the same defects would give a p-type limit of 2.86 eV and an n-type limit of 1.95 eV. That can't be trusted across so large a difference, but the limits from HSE06 are probably too hopeful.", "The O vacancy (2+), the O vacancy (+), interstitial P (5+), interstitial P (4+), O on Ag (3+), O on Ag (2+), O on Zn (2+), O on P (3+), O on P (2+), Ag on O (3+), Ag on O (2+), Zn on O (4+), Zn on O (3+), P on O (3+), P on Ag (4+) and P on Ag (3+) are left out, since each doesn't hold that charge here, and takes electrons from the valence band or from distant atoms. O on Zn (4−), O on Zn (3−), O on P (5−), O on P (4−), Ag on O (3−), Ag on O (2−), Zn on O (−), P on O (3−) and P on O (2−) are left out, since each doesn't hold that charge here, and gives electrons to the conduction band or to distant atoms. Whether a defect holds a charge was tested only in PBEsol or r²SCAN, so a state that is left out might be held with the Fermi level between r²SCAN's band edge and HSE06's. One of the runs for O on Zn (2+) gave no usable energy, so a cheaper form may have been missed. A hole or an electron in a wide orbital that is made of a band's own states is taken to move with that band's edge from r²SCAN to HSE06. The formation energies above include that change, which is 1.81 eV for O on Zn (+, spin 3/2) and 0.93 eV for Zn on O (2−).", "The remaining notes are on the crystal's structure and ground state.", "An estimate puts this formula's other structure higher. It rests on a stored DFT result in our DFT code's r²SCAN+rVV10, shifted by a fit to the scale of our DFT code's r²SCAN. Only the shift depends on a structure that a learned potential relaxed."]}, "run_times": {"this_property": ["Our DFT code, r²SCAN single point (28 atoms, 36 k-points): 16 s on 4 vCPUs (Intel Xeon Platinum 8488C).", "Our DFT code, HSE06 single point with band energies (28 atoms, 45 k-points, bands at 3 k-points): 7.2 min on 16 vCPUs (Intel Xeon).", "Our DFT code, r²SCAN single point with band energies (28 atoms, 72 k-points, bands at 4 k-points): 6 s on 16 vCPUs (AMD EPYC).", "Our DFT code, r²SCAN DFPT Γ-point phonons, permittivity and Born charges with their ground state (28 atoms, 54 k-points, further k-points of its own for the field's response): 3.5 min on 16 vCPUs (AMD EPYC).", "pydefect, finite-size charge corrections, 191 runs: 2 to 4 s each on 4 vCPUs, summing to 7.8 min.", "Our DFT code, r²SCAN DFPT permittivity and Born charges with their ground state (28 atoms, 54 k-points, further k-points of its own for the field's response): 83 s on 16 vCPUs (AMD EPYC).", "Our DFT code, RPA@r²SCAN dielectric matrix at one q-point with its ground state (28 atoms, 2 k-points, 1,639 empty bands, 150 eV screening cutoff): 68 s on 16 vCPUs (Intel Xeon).", "Our DFT code, DD-RSH-CAM single point (28 atoms, 45 k-points): 5.5 min on 16 vCPUs (Intel Xeon).", "Our DFT code, DD-RSH-CAM's screened stand-in single point with band energies (28 atoms, 45 k-points, bands at 3 k-points): 6.3 min on 16 vCPUs (Intel Xeon).", "Its runs, timed or not, include those on the perfect crystal, and any on an element, but not those behind its hull of competing phases."]}}